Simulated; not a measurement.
{"formula": "Ta4Mo5", "space_group": "I4/mmm", "property": "plasma frequency and Fermi velocity", "method": {"name": "r²SCAN", "program": "The DFT code and BoltzTraP2 26.3.1", "known_error": "In our tests on 28 metals, its plasma frequencies missed the measured ones by 13% in the median and were mostly too high, most of all in the magnets Fe and FeSn, at 1.7 and 2.6 times the measured."}, "notes": ["BoltzTraP2 interpolated the bands from 938 irreducible k-points. The sums over the Fermi surface are at 300 K, without spin–orbit coupling. The plasma frequency is Drude's, unscreened. All electrons are taken to have one mean free path λ, which isn't calculated. Correlations that make electrons heavier are left out."], "structure": {"cell": {"a": 9.652, "c": 3.203}, "sites": [["Ta", "8i", 0.326, 0, 0], ["Mo", "2a", 0, 0, 0], ["Mo", "8h", 0.3337, 0.3337, 0]], "relaxed_in": "r²SCAN", "starting_structure": "a calculated one from the Alexandria database"}, "values": {"plasma_frequency_eV": 6.34, "rms_fermi_velocity_1e5_m_per_s": 7.25, "resistivity_times_mean_free_path_1e-16_ohm_m2": 9.21, "lowest_plasma_frequency_eV": 5.97, "highest_plasma_frequency_eV": 7.03, "resistivity_times_mean_free_path_along_best_axis_1e-16_ohm_m2": 7.34, "resistivity_times_mean_free_path_along_worst_axis_1e-16_ohm_m2": 10.6}, "ground_state": {"method": "r²SCAN", "program": "dft", "energy_above_hull_meV_per_atom": 79, "magnetic_order": "none"}, "notes_on_the_results": {"notes": ["The plasma frequency is 5.97 eV in the ab plane and 7.03 along c, with a root mean square of 6.34. On their own k-mesh, these sums have 0.49 states per eV and atom at the Fermi level.", "The resistivity times λ is 10.6 × 10⁻¹⁶ Ω m² in the ab plane and 7.34 along c, with a harmonic mean of 9.21."]}, "run_times": {"this_property": ["r²SCAN single point with band energies (9 atoms, 375 k-points, bands at 78 k-points): 27 s on 4 vCPUs (Intel Xeon).", "r²SCAN single point with band energies, 6 runs (9 atoms, 375 k-points): from 9 s (bands at 150 k-points) to 21 s (bands at 320 k-points) on 16 vCPUs (AMD EPYC), summing to 78 s.", "BoltzTraP2, band interpolation and Boltzmann transport, 4 runs (9 atoms, 10 bands): from 11 s (150 irreducible k-points) to 14 s (938 irreducible k-points) on 4 vCPUs (Intel Xeon), summing to 50 s.", "Together these used 26 vCPU-minutes."]}}